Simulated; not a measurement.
{"formula": "Nb3V2Ge3", "space_group": "P6_3/mcm", "property": "magnetic ground state among collinear orders", "method": {"name": "r²SCAN", "program": "dft", "known_error": "On metals with no moment on V to Ni or in an f shell in our tests, it told rightly whether a magnet has a net moment or is an antiferromagnet in 4 of 7, gave moments to 7 of 18 that have no magnetic order, and made weak magnets' moments several times too large. Its competing phases and elements may have used any of our builds. Put on one zero, their energies agreed within 0.13 meV per atom in nine of ten, but about one magnetic run in fifty ended in another state."}, "notes": ["The moments are spins alone, and a site's is that within a sphere whose radius is about 0.4 of its atom's shortest bond."], "caution": "Some of these results are doubtful; see the notes after them.", "structure": {"cell": {"a": 7.501, "c": 5.068}, "sites": [["Nb", "6g", 0.2415, 0, 0.25], ["V", "4d", "1/3", "2/3", 0], ["Ge", "6g", 0.5982, 0, 0.25]], "relaxed_in": "r²SCAN", "starting_structure": "a calculated one from the Alexandria database"}, "values": {"magnetic_order": "ferromagnetic", "kind_of_order_is_decided_in_this_method": false, "net_moment_μB_per_formula_unit": 0.4, "magnetisation_T": 0.038, "site_moments_μB": {"Nb": 0.09}, "spin_polarisation_at_fermi_level_percent": -17, "list_of_orders": [{"order": "parallel spins", "energy_meV_per_magnetic_atom": 0}, {"order": "no moments", "energy_meV_per_magnetic_atom": 3.1}]}, "ground_state": {"method": "r²SCAN", "program": "dft", "energy_above_hull_meV_per_atom": 25}, "notes_on_the_results": {"notes": ["By their coarse meshes of k-points, the list's energies can be several meV off.", "The polarisation is averaged over about 0.1 eV, and is negative since it favours the minority spin.", "The magnetic order is undecided, since the lowest states are too close to rank with confidence. One of them has no moments, and the values are for another. DFT often gives a metal weak moments that the real one lacks, so this one's may not be real.", "No state is clearly lower than this one, of those found from seven collinear starts. The list's distances and energies, per Nb, are from rougher runs with fewer k-points, on the structure relaxed from parallel spins. With the full k-points, and relaxed only where that promised a gain, the best other state lies 2.9 meV per Nb higher. One rougher run, whose opposed spins are slight within the atomic spheres, ended 1.3 meV per Nb above parallel spins, and isn't counted among the other states."]}}